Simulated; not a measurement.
{"formula": "Sr3Al3N5", "space_group": "P-1", "property": "dielectric response", "method": {"name": "r²SCAN perturbation theory, at 0 K", "program": "dft", "known_error": "In our tests against measurements, in r²SCAN, electronic permittivities of main-group and closed-shell compounds were typically 4% too high (65 crystals), and static ones under 20 were 4% off (85, mostly measured at room temperature)."}, "notes": ["The indices and the reflectance, at normal incidence, hold well below the gap and above the vibrations, and the polarisability is by Clausius and Mossotti's relation. A single permittivity is a mean over directions, and the single index and the reflectance follow from the mean electronic permittivity. The principal indices are listed lowest first, and the birefringence is their spread.", "Tensors have x along a and y in the plane of a and b, and a Born tensor is that of the atom at its site's listed position, with a row for each direction of the field. An element's sites are numbered in the structure's order.", "The listed frequencies are harmonic, at Γ and transverse, with each degenerate set given once. Stability away from Γ wasn't calculated.", "The remaining notes are on the crystal's structure and ground state.", "The gap in r²SCAN is typically 20 to 30% too narrow, by our tests."], "values": {"static_permittivity": 15.0, "electronic_permittivity": 4.89, "ionic_permittivity": 10.1, "refractive_index": 2.21, "principal_refractive_indices": [2.18, 2.208, 2.243], "birefringence": 0.063, "reflectance_below_the_gap": 0.142, "electronic_polarisability_Å3_per_formula_unit": 21.7, "static_permittivity_tensor": [[17.3, -1.4, 0.8], [-1.4, 14.6, 1.2], [0.8, 1.2, 13.2]], "electronic_permittivity_tensor": [[4.85, 0.04, -0.04], [0.04, 4.8, 0.07], [-0.04, 0.07, 5.0]], "born_charges_e": [{"site": "Sr1", "mean": 2.42, "tensor": [[2.51, 0.15, 0.01], [0.11, 2.19, 0.3], [0.07, 0.31, 2.57]]}, {"site": "Sr2", "mean": 2.34, "tensor": [[2.48, 0, 0.05], [0.02, 2.32, -0.1], [0.03, -0.08, 2.23]]}, {"site": "Sr3", "mean": 2.4, "tensor": [[2.05, 0.06, -0.12], [0.16, 2.68, 0.19], [-0.16, 0.12, 2.47]]}, {"site": "Al1", "mean": 2.31, "tensor": [[2.54, -0.29, 0.23], [-0.33, 2.07, -0.24], [0.19, -0.19, 2.31]]}, {"site": "Al2", "mean": 2.36, "tensor": [[2.61, 0, 0.05], [0.05, 2.16, -0.3], [-0.01, -0.28, 2.32]]}, {"site": "Al3", "mean": 2.26, "tensor": [[1.88, 0.1, -0.24], [0.14, 2.64, 0], [-0.2, -0.07, 2.27]]}, {"site": "N1", "mean": -2.8, "tensor": [[-3.34, -0.24, 0.27], [-0.23, -2.41, 0.47], [0.24, 0.41, -2.66]]}, {"site": "N2", "mean": -2.88, "tensor": [[-2.91, 0, -0.17], [-0.08, -2.98, -0.07], [-0.21, 0.02, -2.74]]}, {"site": "N3", "mean": -2.82, "tensor": [[-2.65, -0.2, 0.11], [-0.28, -2.93, 0.38], [0.13, 0.51, -2.86]]}, {"site": "N4", "mean": -2.79, "tensor": [[-2.59, 0.31, -0.23], [0.23, -2.86, -0.16], [-0.12, -0.11, -2.92]]}, {"site": "N5", "mean": -2.82, "tensor": [[-2.58, 0.11, 0.06], [0.2, -2.87, -0.47], [0.03, -0.65, -2.99]]}], "infrared_active_frequencies_cm-1": [72, 102, 121, 135, 139, 147, 176, 197, 214, 267, 283, 326, 332, 361, 379, 390, 423, 437, 455, 512, 516, 530, 581, 602, 607, 625, 652, 658, 756, 774], "permittivity_that_each_adds": [1.79, 0.54, 0.31, 0.42, 0.17, 0.83, 0.07, 1.64, 0.86, 0.1, 0.4, 0.03, 0.03, 0.08, 0.1, 0.02, 0.31, 0.16, 0.05, 0.13, 0.14, 0.14, 0.67, 0.07, 0.39, 0.21, 0.29, 0.08, 0.06, 0.06], "other_optical_frequencies_cm-1": [81, 109, 113, 127, 137, 148, 161, 166, 188, 223, 228, 276, 290, 313, 328, 346, 370, 376, 400, 416, 454, 477, 507, 520, 539, 559, 591, 622, 661, 680, 717, 743, 794], "highest_polar_longitudinal_frequency_cm-1": 818}, "structure": {"cell": {"a": 5.729, "b": 7.249, "c": 8.57, "alpha": 108.91, "beta": 102.72, "gamma": 96.12}, "sites": [["Sr", "2i", 0.1638, 0.1556, 0.2083], ["Sr", "2i", 0.1693, 0.3582, 0.8787], ["Sr", "2i", 0.3115, 0.9229, 0.6085], ["Al", "2i", 0.2006, 0.4615, 0.5758], ["Al", "2i", 0.3891, 0.6144, 0.2912], ["Al", "2i", 0.4104, 0.8178, 0.9735], ["N", "2i", 0.1236, 0.5516, 0.387], ["N", "2i", 0.2706, 0.0194, 0.9111], ["N", "2i", 0.2815, 0.7197, 0.1213], ["N", "2i", 0.3249, 0.225, 0.5317], ["N", "2i", 0.4487, 0.6081, 0.7818]], "relaxed_in": "r²SCAN", "starting_structure": "a calculated one from the Materials Project"}, "ground_state": {"method": "r²SCAN", "program": "dft", "energy_above_hull_meV_per_atom": 0, "magnetic_order": "none"}, "notes_on_the_results": {"notes": ["Of the 10.1 that the ions add to the mean permittivity, 1.79 comes from the vibration at 72 cm⁻¹ (kinetic energy 81% Sr and 10% Al), 1.64 from that at 197 cm⁻¹ (40% N, 38% Sr and 22% Al) and 0.86 from that at 214 cm⁻¹ (38% Sr, 32% N and 31% Al). The polar vibrations' mean frequency, weighted by what each adds and taken over inverse squares, is 133 cm⁻¹.", "The lowest optical vibration's kinetic energy is 81% Sr and 10% Al, and the highest one's 86% N and 14% Al.", "The structure's symmetry forbids piezoelectricity."]}, "run_times": {"this_property": ["r²SCAN DFPT Γ-point phonons, permittivity and Born charges with their ground state (22 atoms, 54 k-points, further k-points of its own for the field's response): 6 s on one H100 GPU."]}}